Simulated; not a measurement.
{"formula": "TiPd14Sn", "space_group": "P4/mmm", "property": "optical response and colour of a metal", "method": {"name": "r²SCAN", "program": "dft", "known_error": "In our tests on 21 metals, its reflectance near 633 nm missed the measured one by 4 percentage points in the median, but by 19 to 28 in copper, TiN and AuAl₂, and in an earlier test by 38 in VN."}, "notes": ["The spectrum is that of independent particles, without local fields or spin–orbit coupling. The free electrons' damping isn't calculated, but taken as 0.1 eV. The transitions between bands are smeared by 0.1 eV, and their lifetimes, which would smooth peaks and dips, are left out.", "A reflectance is a flat surface's at normal incidence, and the colour is that of its mirror reflection in daylight. They and ε are means over polarisations. The film is free-standing and has that mean ε, and the sunlight is AM1.5G. The sphere is far smaller than the wavelength, and a value for a range is a mean over photon energy.", "The lowest plasmon is taken as the first energy at which ε₁ rises through zero with an ε₂ under 2, or under 5 if that zero is sharp."], "structure": {"cell": {"a": 5.591, "c": 7.761}, "sites": [["Ti", "1a", 0, 0, 0], ["Pd", "1b", 0, 0, 0.5], ["Pd", "1d", 0.5, 0.5, 0.5], ["Pd", "2e", 0, 0.5, 0.5], ["Pd", "2f", 0, 0.5, 0], ["Pd", "8r", 0.2462, 0.2462, 0.2461], ["Sn", "1c", 0.5, 0.5, 0]], "relaxed_in": "r²SCAN", "starting_structure": "a calculated one from the Alexandria database"}, "values": {"unscreened_plasma_energy_of_free_electrons_eV": 3.83, "least_unscreened_plasma_energy_over_polarisations_eV": 3.37, "polarisation_of_plasmon_and_onset": "across c", "lowest_plasmon_eV": null, "interband_onset_eV": null, "reflectance_percent": {"450 nm": 64, "550 nm": 67, "633 nm": 68, "650 nm": 69}, "permittivity_at_633_nm": {"ε1": -13, "ε2": 25}, "interband_ε2": {"0.5 eV": 94, "0.75 eV": 68, "1 eV": 46, "1.25 eV": 45, "1.5 eV": 40, "2 eV": 24, "3 eV": 12, "5 eV": 5.3}, "plasmonic_quality_−ε1/ε2_at_633_nm": 0.53, "colour_CIELAB": {"L*": 85, "a*": 0, "b*": 3, "C*": 3}, "sunlight_absorbed_by_an_opaque_piece_percent": 31, "daylight_through_a_10_nm_film_percent": 19, "width_of_hyperbolic_range_eV": 0.0, "absorption_of_a_small_sphere_in_water_um2_per_um3": {"400 to 700 nm": 14, "700 to 1350 nm": 3.3}, "mean_interband_ε2_from_800_to_2500_nm": 56}, "ground_state": {"method": "r²SCAN", "program": "dft", "energy_above_hull_meV_per_atom": 35, "magnetic_order": "none"}, "notes_on_the_results": {"notes": ["The free electrons' plasma energy is 3.83 eV (4.0 across c and 3.4 along c). The plasmon is given for light polarised across c, where the crystal conducts best. That polarisation's ε₁ first rises through zero at 7.90 eV, but with an ε₂ of 2.3 that is too damped to count as a plasmon. With such a loss a zero counts only if its width is under a fifth of its energy, and this one's width is more than that energy. That polarisation has no plasmon up to 24 eV.", "For light polarised across c, the ε₂ of the transitions between bands is already over 1 at 0.3 eV, the lowest energy that is looked at, so no onset is given.", "At 633 nm, depending on the polarisation, it reflects 67% across c and 71% along c, a contrast of 4 points.", "The absorption of a small sphere of it in water has no strong, clear peak between 0.5 and 5 eV, but rises to 95 μm² per μm³ by 5 eV. The sphere's plasmon needs ε₁ near −3.5 and a small ε₂.", "From 7.84 eV to 7.90 eV, ε₁ is negative for one polarisation and positive for another. But to count as hyperbolic it has to be larger in size than ε₂ in both, and no such range is 0.05 eV wide. Within that stretch it comes nearest at 7.86 eV, where ε is −0.02 + 2.3i across c and 0.02 + 2.2i along c."]}, "run_times": {"this_property": ["r²SCAN single point with independent-particle optics (16 atoms, 256 k-points, 290 bands, k·p interpolation between the k-points): 8.4 min on 4 vCPUs (Intel Xeon)."]}}